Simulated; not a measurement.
{"formula": "SrCaCo(PO4)2", "space_group": "P-1", "property": "lattice thermal conductivity", "of": {"temperature_K": 300}, "method": {"name": "the phonons' Boltzmann equation with three-phonon, four-phonon and isotope scattering but none by spins, and wave-like tunnelling between branches, on forces from r²SCAN+U", "program": "The DFT code, phono3py 4.13 and FourPhonon 1.3, with our own scripts for the force constants", "known_error": "In our test of r²SCAN near 300 K on 44 crystals that are bonded in three dimensions, it lay typically 13% above single crystals' measured values and 50% above polycrystals', and one in ten was off by a factor of 2. None of those was a metal or a magnet, or held hydrogen."}, "notes": ["Sr and Ca are ordered here on sites with like surroundings, over which a real sample may mix them at random. The conductivity is the ordered model's. Scattering by disorder is left out, so the disordered alloy's may be several times lower, above all where it mixes unlike masses.", "The conductivity is a mean over directions, for the perfect lattice as it is at 0 K, whether or not that survives to this temperature.", "The force constants were fitted to the forces in 70 randomly displaced supercells, with Born charges found by perturbation theory with PBEsol+U, on the crystal as relaxed in that, with a U of 3.32 eV on Co.", "The forces are those of the antiferromagnetic state that was calculated, at 0 K. Heat that the spins carry is left out, and so is their scattering of phonons. That scattering would lower the lattice's part, above all where the spins are disordered. In our test at 300 K, MnF₂, MnO and MnTe, and NiO and Fe₂O₃ with a U, came out at 0.7 to 1.4 times their measured conductivities, but Cr₂O₃ at 3.4 times.", "The strongest bonds set the cubic forces' share, which says little of a loosely held atom.", "The carriers' medians are weighted by the heat that each mode carries, and that of the free path needn't be the product of the other two. These medians follow whichever modes still carry the heat, so more scattering can raise them.", "Branches are counted from the lowest at each wavevector.", "The phonons' mesh has 245 wavevectors, and a listed mode's share of the heat is that of all its equivalent wavevectors together. The modes nearest Γ also stand for the longer waves that the mesh misses, so their shares, and those of the lowest frequencies, depend on the mesh.", "Tunnelling between branches is in the conductivity, and is left out of the shares of the heat and of the medians.", "The heat capacity and the diffusivity too are the vibrations' alone.", "Wavevectors q are in the reciprocal axes of the conventional cell.", "The remaining notes are on the crystal's structure and ground state.", "In our tests on oxides, the gap in r²SCAN with a U missed measured ones by 0.5 eV on average, and was about as often too wide as too narrow.", "r²SCAN+U can choose the wrong magnetic order, or give one to a crystal that really has none."], "values": {"conductivity_W_per_m_K": 2.0, "conductivity_by_axis_W_per_m_K": {"a": 1.9, "b": 2.1, "c": 1.9}, "principal_conductivities_W_per_m_K": [1.8, 1.9, 2.3], "isotopically_pure_conductivity_W_per_m_K": 2.0, "conductivity_in_100_nm_grains_W_per_m_K": 1.7, "conductivity_by_axis_within_one_100_nm_grain_W_per_m_K": {"a": 1.6, "b": 1.7, "c": 1.5}, "frequency_below_which_heat_is_carried_in_100_nm_grains_cm-1": {"50%": 58, "90%": 187}, "percent_of_heat_by_the_lowest_three_branches_in_100_nm_grains": 65, "lattice_thermal_diffusivity_mm2_per_s": 0.88, "isochoric_heat_capacity_MJ_per_m3_K": 2.27, "heat_carriers": {"median_free_path_nm": 17, "median_speed_km_per_s": 2.8, "median_lifetime_ps": 5.4, "percent_of_heat_capacity_that_carries_half_the_heat": 0.59}, "frequency_below_which_heat_is_carried_cm-1": {"50%": 52, "90%": 170}, "percent_of_heat_by_frequency_cm-1": {"0 to 50": 43, "50 to 100": 37, "100 to 150": 7, "150 to 200": 5, "200 to 250": 2, "250 to 300": 1, "over 300": 4}, "percent_of_heat_by_branch": {"1": 26, "2": 27, "3": 19, "4": 5, "5": 2, "6": 2, "7 to 78": 19}, "modes_that_carry_the_most_heat": [{"branch": 1, "at": "q = (0, 1/7, −1/5)", "equivalent_wavevectors": 2, "frequency_cm-1": 24, "speed_km_per_s": 2.7, "lifetime_ps": 38, "percent_of_heat": 3.1}, {"branch": 3, "at": "q = (0, 0, 1/5)", "equivalent_wavevectors": 2, "frequency_cm-1": 47, "speed_km_per_s": 5.9, "lifetime_ps": 7.9, "percent_of_heat": 3.0}, {"branch": 3, "at": "q = (0, 1/7, 0)", "equivalent_wavevectors": 2, "frequency_cm-1": 47, "speed_km_per_s": 5.8, "lifetime_ps": 8.4, "percent_of_heat": 3.0}, {"branch": 1, "at": "q = (0, 1/7, 0)", "equivalent_wavevectors": 2, "frequency_cm-1": 22, "speed_km_per_s": 2.9, "lifetime_ps": 33, "percent_of_heat": 3.0}, {"branch": 3, "at": "q = (1/7, 0, 0)", "equivalent_wavevectors": 2, "frequency_cm-1": 52, "speed_km_per_s": 5.4, "lifetime_ps": 7.1, "percent_of_heat": 2.7}, {"branch": 2, "at": "q = (1/7, 0, 0)", "equivalent_wavevectors": 2, "frequency_cm-1": 26, "speed_km_per_s": 2.9, "lifetime_ps": 23, "percent_of_heat": 2.5}, {"branch": 1, "at": "q = (1/7, 0, 0)", "equivalent_wavevectors": 2, "frequency_cm-1": 26, "speed_km_per_s": 2.8, "lifetime_ps": 23, "percent_of_heat": 2.3}, {"branch": 2, "at": "q = (0, 0, 1/5)", "equivalent_wavevectors": 2, "frequency_cm-1": 27, "speed_km_per_s": 3.5, "lifetime_ps": 16, "percent_of_heat": 2.1}], "heat_capacity_weighted_anharmonic_linewidth_percent_of_frequency": 3.0, "cubic_forces_at_classical_thermal_displacements_percent_of_harmonic": 14, "four_phonon_percent_of_heat_carrying_phonons_scattering": 11, "tunnelling_percent_of_conductivity": 20}, "structure": {"cell": {"a": 5.607, "b": 6.901, "c": 9.411, "alpha": 109.17, "beta": 101.04, "gamma": 99.08}, "sites": [["Sr", "2i", 0.24, 0.1914, 0.4391], ["Ca", "2i", 0.5066, 0.416, 0.1604], ["Co", "2i", 0.1361, 0.8477, 0.0629], ["P", "2i", 0.1088, 0.5816, 0.2785], ["P", "2i", 0.3354, 0.0374, 0.7993], ["O", "2i", 0.0681, 0.4126, 0.1134], ["O", "2i", 0.1184, 0.454, 0.6579], ["O", "2i", 0.122, 0.9683, 0.87], ["O", "2i", 0.1565, 0.8001, 0.2661], ["O", "2i", 0.2344, 0.9959, 0.6279], ["O", "2i", 0.3459, 0.554, 0.3778], ["O", "2i", 0.4592, 0.0884, 0.1807], ["O", "2i", 0.4687, 0.2719, 0.8986]], "relaxed_in": "r²SCAN+U (U = 2.3 eV on Co)", "starting_structure": "a calculated one from the Materials Project"}, "ground_state": {"method": "r²SCAN+U", "program": "dft", "energy_above_hull_meV_per_atom": 18, "magnetic_order": "antiferromagnetic"}, "notes_on_the_results": {"notes": ["The direction of the lowest principal value lies 34° from a.", "The conductivity would be 10% higher without four-phonon scattering, and unchanged in the relaxation-time approximation.", "Our own correction for the longest sound waves, which phono3py's mesh samples poorly, gives 15% of the conductivity.", "The grains' walls are taken to scatter every phonon. The conductivity in grains includes 0.41 W/(m K) of tunnelling, which was calculated again with the walls' scattering added to the modes' widths. The values by axis within one grain include tunnelling.", "Tunnelling isn't calculated again for the mean values without four-phonon scattering and with one isotope of each element, but is held at 0.41 W/(m K).", "By the fitted force constants, the lowest optical mode at Γ is 65 cm⁻¹, with 51% of its kinetic energy on Sr, 28% on O and 11% on Ca; and the lowest mode of the waves that double the cell, at q = (1/2, 0, 0), is 40 cm⁻¹, with 40% of its kinetic energy on Sr and 36% on O. A mode can be low because its atoms are heavy, so these shares needn't show which atom is held most loosely.", "A separate calculation of its harmonic spectrum, by frozen waves, found no imaginary mode at its own wavevectors."]}, "run_times": {"this_property": ["Drawing of randomly displaced supercells: 10 s on 4 vCPUs (Intel Xeon).", "r²SCAN+U single point, 74 runs (spin-polarised): from 49 s (156 atoms, 2 k-points) to 6.8 min (260 atoms, 2 k-points) on 16 vCPUs, summing to 3.0 h.", "PBEsol+U single point, 3 runs (52 atoms, spin-polarised): from 14 s (18 k-points) to 47 s (64 k-points) on 16 vCPUs (AMD EPYC), summing to 76 s.", "PBEsol+U search for the lowest filling of the orbitals (52 atoms, 8 k-points, spin-polarised, light settings): 2.2 min on 16 vCPUs (AMD EPYC).", "PBEsol+U relaxation (52 atoms, 18 k-points, spin-polarised, 5 steps): 29 s on 16 vCPUs (AMD EPYC).", "PBEsol+U single point with band energies, 2 runs (52 atoms, 64 k-points, spin-polarised): 77 s (bands at 29 k-points) and 1.8 min (bands at 76 k-points) on 16 vCPUs (AMD EPYC).", "PBEsol+U DFPT permittivity and Born charges with their ground state (52 atoms, 36 k-points, spin-polarised): 47 min on 16 vCPUs (AMD EPYC).", "phono3py and FourPhonon, phonon Boltzmann transport with three-phonon scattering and randomly sampled four-phonon processes, after a fit of force constants to given forces (26 atoms, 245 three-phonon q-points): 25 min on 16 vCPUs (AMD EPYC).", "Together these used 70 vCPU-hours."]}}